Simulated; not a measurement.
{"formula": "MgCrBO4", "space_group": "Pnma", "property": "relaxed structure and formation energy", "method": {"name": "r²SCAN+U (U = 1 eV on Cr)", "program": "dft", "known_error": "On oxides and halides with a U in our tests, it missed measured formation enthalpies by 0.03 eV per atom and volumes by 1% on average. Its competing phases and elements may have used any of our builds. Put on one zero, their energies agreed within 0.13 meV per atom in nine of ten, but about one magnetic run in fifty ended in another state."}, "notes": ["A learned potential took the relaxation's first steps, and DFT finished it. No distortion of lower symmetry was looked for, except any that an order of spins or orbitals brings, so the crystal may be unstable against one.", "The hull is built from a list of measured and predicted phases of these elements, in the same method. Most of those were relaxed by a learned potential and then loosely by DFT, which in a few left the potential's cell as it was.", "The energies of the metals with a U, and of O₂, F₂ and Cl₂, each have a shift that is fitted to measured formation enthalpies.", "A label such as O1 counts that element's sites, in the structure's order.", "The formation energy is relative to hcp Mg, Cr's fitted energy, α-rhombohedral B and O₂'s fitted energy.", "Our list of phases has no other structure of this formula, so none was compared.", "In our tests on oxides, the gap in r²SCAN with a U missed measured ones by 0.5 eV on average, and was about as often too wide as too narrow.", "r²SCAN+U can choose the wrong magnetic order, or give one to a crystal that really has none."], "values": {"formation_energy_eV_per_atom": -2.743, "energy_above_hull_meV_per_atom": 0, "band_gap_eV": 3.66, "gap_is_direct": true, "least_direct_gap_eV": 3.66, "density_g_per_cm3": 3.94, "volume_Å3_per_atom": 9.09, "magnetic_order": "antiferromagnetic", "kind_of_order_is_decided_in_this_method": true, "net_moment_μB_per_formula_unit": 0.0, "dimensions_of_bonding": 3, "is_polar": false, "nearest_neighbours_Å": {"B–O": 1.45, "Cr–O": 1.95, "Mg–O": 2.02}, "neighbours": {"Mg": "6 O at 2.02 to 2.16 Å [MgO₆ octahedron, angles 68 to 111°]", "Cr": "6 O (2 at 1.95, 2 at 1.98 and 2 at 2.03 Å) [CrO₆ octahedron, angles 74 to 106°]", "B": "4 O (1 at 1.45, 2 at 1.48 and 1 at 1.55 Å)", "O1": "1 B at 1.55 Å, 2 Cr at 1.95 Å and 1 Mg at 2.02 Å", "O2": "1 B at 1.45 Å, 2 Cr at 2.03 Å and 1 Mg at 2.16 Å", "O3": "1 B at 1.48 Å, 1 Cr at 1.98 Å and 2 Mg at 2.06 and 2.13 Å"}, "shortest_distances_of_other_pairs_Å": {"Cr–Cr": 2.9, "Mg–Cr": 3.1, "Mg–Mg": 3.68}, "lowest_mixture_of_other_formulas": [{"formula": "Mg2CrO2(BO3)", "space_group": "Pbam", "share_of_atoms": 0.643, "formation_energy_eV_per_atom": -2.842, "structure_is_by_analogy": true}, {"formula": "CrBO3", "space_group": "R-3c", "share_of_atoms": 0.357, "formation_energy_eV_per_atom": -2.55, "structure_is_from": "the Materials Project"}], "energy_above_that_mixture_meV_per_atom": -5}, "structure": {"cell": {"a": 9.939, "b": 5.792, "c": 4.424}, "sites": [["Mg", "4c", 0.2244, 0.25, 0.4886], ["Cr", "4a", 0, 0, 0], ["B", "4c", 0.4088, 0.25, 0.9162], ["O", "4c", 0.0509, 0.25, 0.7268], ["O", "4c", 0.4124, 0.25, 0.245], ["O", "8d", 0.1544, 0.5437, 0.2786]], "relaxed_in": "r²SCAN+U (U = 1 eV on Cr)", "before_relaxation": {"source": "a guess, made by putting other elements into another crystal's structure, and relaxing or resizing it with learned potentials", "space_group": "Pnma", "cell": {"a": 9.953, "b": 5.822, "c": 4.402}, "sites": [["Mg", "4c", 0.224, 0.25, 0.4889], ["Cr", "4a", 0, 0, 0], ["B", "4c", 0.4085, 0.25, 0.917], ["O", "4c", 0.0508, 0.25, 0.728], ["O", "4c", 0.4128, 0.25, 0.2471], ["O", "8d", 0.1545, 0.544, 0.2793]]}}, "notes_on_the_results": {"notes": ["Through its 6 O, Mg shares edges with 2 Cr and 1 B, and corners with 4 Mg (Mg–O–Mg 123°), 4 Cr and 4 B. Through its 6 O, Cr shares edges with 2 Mg, 2 Cr and 2 B, and corners with 4 Mg and 2 B. Through its 4 O, B shares edges with 1 Mg and 2 Cr, and corners with 4 Mg and 2 Cr.", "The relaxed crystal is itself among the listed phases, one built by analogy with a form of MgAlBO₄.", "Occupations of the d shells' natural orbitals, out of 1 for each spin, with U = 1 eV on Cr: Cr, majority 0.99 × 2, 0.98, 0.33, 0.30 and minority 0.26, 0.23, 0.09 × 2, 0.06.", "The band gap is direct, at the zone-boundary point k = (0, 0.5, 0.5). Here k is in the reciprocal axes of the conventional cell."]}, "run_times": {"relaxation_and_ground_state": ["The learned potential PET-OMat, first guess at the structure, which DFT may not use (28 atoms): 9 s on 4 vCPUs (Intel Xeon).", "r²SCAN+U single point, 5 runs (28 atoms): from 17 s (40 k-points, light settings) to 24 s (48 k-points, spin-polarised, light settings) on 4 vCPUs (AMD EPYC), summing to 1.8 min.", "r²SCAN+U single point, 18 runs (spin-polarised): from 8 s (28 atoms, 40 k-points, light settings) to 42 s (56 atoms, 90 k-points) on 16 vCPUs (AMD EPYC), summing to 5.4 min.", "r²SCAN+U relaxation, 3 runs (spin-polarised, 6 steps): from 14 s (28 atoms, 36 k-points) to 36 s (56 atoms, 24 k-points) on 16 vCPUs (AMD EPYC), summing to 68 s.", "r²SCAN+U single point with band energies, 3 runs (28 atoms, 180 k-points, spin-polarised): from 23 s (bands at 16 k-points) to 39 s (bands at 109 k-points) on 16 vCPUs (AMD EPYC), summing to 88 s.", "Together these used 2.3 vCPU-hours."]}}